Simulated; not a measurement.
{"formula": "HgS", "space_group": "P3_221", "property": "a calculation that gave no result", "of": {"calculation": "a search for hops corrected by DFT", "settings": {"ion": "Hg", "by": "interstitial", "directions": 1}}, "method": {"name": "a search for hops corrected by DFT, for the crystal as relaxed in r²SCAN+rVV10", "program": "UPET 0.3.1, and the DFT code"}, "notes": ["The remaining notes are on the crystal's structure and ground state.", "The gap in r²SCAN+rVV10 is typically 20 to 30% too narrow, by our tests."], "structure": {"cell": {"a": 4.161, "c": 9.534}, "sites": [["Hg", "3a", 0.2768, 0, "2/3"], ["S", "3b", 0.5076, 0, "1/6"]], "relaxed_in": "r²SCAN+rVV10", "starting_structure": "a measured one from the Crystallography Open Database"}, "ground_state": {"method": "r²SCAN+rVV10", "program": "dft", "energy_above_hull_meV_per_atom": 0, "magnetic_order": "none"}, "notes_on_the_results": {"notes": ["No barrier is given for interstitial Hg, since one candidate hop's saddle wasn't reached or wasn't sought, and the learned potential's rough energy halfway along it leaves open that this hop gives a lower path. The search ran in the learned potential PET-MAD, in a supercell of 54 atoms that repeats every 12.0 Å, with the crystal's lattice held. The interstitial is made by adding Hg²⁺, against a uniform background charge. As the potential relaxes it in this supercell, without DFT, the interstitial can rest in several forms. Form A is a pair of Hg atoms 2.90 Å apart that share one Hg site. Form B, which is 0.01 eV higher, is at (0.21, 0.21, 0.00), with 2 S at 2.52 Å and 2 Hg at 2.83 to 2.88 Å. Form C, which is 0.16 eV higher, is a pair of Hg atoms 2.88 Å apart that share one Hg site. Form D, which is 0.20 eV higher, is a pair of Hg atoms 2.89 Å apart that share one Hg site. In r²SCAN+rVV10, form B is the lowest, and form A is 0.08 eV higher and form C is 0.13 eV higher. Energies are counted from the interstitial's lowest form, and the potential's values, in the same supercell, are in brackets. Those, and the lengths of the hops, come from structures that the potential relaxed and DFT didn't. The interstitial's hops calculated in r²SCAN+rVV10 are one from form A to form A, in which 3 atoms move together, by 1.72, 1.26 and 1.18 Å, with its saddle at 0.06 eV (0.03); one from form B to form C, in which 2 atoms move together, by 1.95 and 1.50 Å, at 0.19 eV (0.18); one from form B to form C, in which 2 atoms move together, by 2.44 and 1.44 Å, at 0.23 eV (0.21). The potential's own energies, on structures that it relaxed and DFT didn't, give 0.03 eV in this supercell. Taken as they stand, DFT's give a path along a, or along a like direction in a separate row at 0.08 eV. That figure fails a check, so it may be far off, and doesn't count as a value. In the supercell the potential has 0.03 eV for the saddle that limits its own easiest path, and on the same structures, with no atom moved, a second potential, PET-OMat, has 0.02 eV."]}, "run_times": {"this_calculation": ["The learned potential PET-MAD, relaxations and nudged elastic bands for an interstitial's hops (55 atoms, at least 17 paths, minima and saddles relaxed again with 325 atoms): 7.2 min on 16 vCPUs (Intel Xeon).", "The learned potential PET-MAD, finite-difference Hessian to precondition DFT's steps, 6 runs (55 atoms): 41 to 52 s each on 4 vCPUs (AMD EPYC), summing to 4.8 min.", "r²SCAN+rVV10 single point, 12 runs (55 atoms, 1 k-point, charged cell): 45 to 65 s each on 4 vCPUs (Intel Xeon), summing to 12 min.", "Together these used 3.0 vCPU-hours."]}}